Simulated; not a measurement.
{"series": "Responses to fields and strains: ZnO with 4 Li on cation sites and 4 X on cation sites, in a cell of 48 formula units, stress-free", "what_changes": "the element X", "about": "These values are gathered from the members' own records, and the series may have further members that aren't given here. A pair of members is compared in the methods that have both. The methods disagree on it if two put it in opposite orders, each by more than any stated margin, and it's otherwise too close to tell if one is within that margin. Signs are counted likewise. A percentage is null where the mean size is within the margin. Agreement between methods doesn't show that they're right.", "quantities": [{"quantity": "the wurtzite phase's static permittivity along c", "methods_and_checks": ["DFT, for one domain at 0 K, from structures that the learned potential PET-MAD proposed. Each functional has its own relaxations. Against measurements, the static permittivity of stress-free cells in r²SCAN+rVV10 had errors of +12 to +18% (2 values) in ZnO and its alloys."], "members": [{"member": "B", "r²SCAN+rVV10": 9.6, "r²SCAN": 9.65, "PBEsol": 10.48, "LDA": 9.88, "HSE06": 9.26}, {"member": "Al", "r²SCAN+rVV10": 9.68, "r²SCAN": 9.88, "PBEsol": 10.74, "LDA": 10.05, "HSE06": 9.62}, {"member": "Ga", "r²SCAN+rVV10": 9.79, "r²SCAN": 9.95, "PBEsol": 10.95, "LDA": 10.27, "HSE06": 9.57}, {"member": "In", "note": "Its own record lists a doubt. In PBEsol and LDA the wurtzite phase's gap is under 0.6 eV, where a functional's error in the gap can weigh heavily on the responses.", "r²SCAN+rVV10": 10.95, "r²SCAN": 11.03, "PBEsol": 12.34, "LDA": 11.72, "HSE06": 10.21}, {"member": "Sc", "r²SCAN+rVV10": 11.11, "r²SCAN": 11.13, "PBEsol": 11.94, "LDA": 11.31, "HSE06": 10.49}, {"member": "Y", "r²SCAN+rVV10": 11.99, "r²SCAN": 12.5, "PBEsol": 12.71, "LDA": 11.83}], "agreement": {"margin": 0.05, "all methods": {"on_each_member's_sign": {"agree": 6, "disagree": 0}, "on_each_pair's_order": {"agree": 13, "disagree": 1, "too_close_to_tell": 1}}, "r²SCAN against r²SCAN+rVV10": {"on_each_member's_sign": {"agree": 6, "disagree": 0}, "on_each_pair's_order": {"agree": 15, "disagree": 0}, "mean_difference": 0.17, "mean_absolute_difference_as_percent_of_the_mean_size": 1.6, "mean_absolute_difference_in_changes_between_members_as_percent_of_their_mean_size": 17.1}, "PBEsol against r²SCAN+rVV10": {"on_each_member's_sign": {"agree": 6, "disagree": 0}, "on_each_pair's_order": {"agree": 14, "disagree": 1}, "mean_difference": 1.01, "mean_absolute_difference_as_percent_of_the_mean_size": 9.6, "mean_absolute_difference_in_changes_between_members_as_percent_of_their_mean_size": 26.0}, "LDA against r²SCAN+rVV10": {"on_each_member's_sign": {"agree": 6, "disagree": 0}, "on_each_pair's_order": {"agree": 14, "disagree": 1}, "mean_difference": 0.323, "mean_absolute_difference_as_percent_of_the_mean_size": 3.6, "mean_absolute_difference_in_changes_between_members_as_percent_of_their_mean_size": 32.1}, "HSE06 against r²SCAN+rVV10": {"on_each_member's_sign": {"agree": 5, "disagree": 0}, "on_each_pair's_order": {"agree": 9, "disagree": 0, "too_close_to_tell": 1}, "mean_difference": -0.396, "mean_absolute_difference_as_percent_of_the_mean_size": 3.9, "mean_absolute_difference_in_changes_between_members_as_percent_of_their_mean_size": 41.0}}}, {"quantity": "the wurtzite phase's e33, in C/m²", "methods_and_checks": ["DFT, for one domain at 0 K, from structures that the learned potential PET-MAD proposed. Each functional has its own relaxations. Against measurements, the constants e of stress-free cells in r²SCAN+rVV10 had errors of +9 to +43% (3 values) in ZnO and its alloys."], "members": [{"member": "B", "r²SCAN+rVV10": 1.47, "r²SCAN": 1.36, "PBEsol": 1.34, "LDA": 1.45, "HSE06": 1.24}, {"member": "Al", "r²SCAN+rVV10": 1.28, "r²SCAN": 1.18, "PBEsol": 1.17, "LDA": 1.27, "HSE06": 1.04}, {"member": "Ga", "r²SCAN+rVV10": 1.32, "r²SCAN": 1.23, "PBEsol": 1.21, "LDA": 1.31, "HSE06": 1.1}, {"member": "In", "note": "Its own record lists a doubt. In PBEsol and LDA the wurtzite phase's gap is under 0.6 eV, where a functional's error in the gap can weigh heavily on the responses.", "r²SCAN+rVV10": 1.39, "r²SCAN": 1.26, "PBEsol": 1.19, "LDA": 1.29, "HSE06": 1.12}, {"member": "Sc", "r²SCAN+rVV10": 1.4, "r²SCAN": 1.28, "PBEsol": 1.2, "LDA": 1.3, "HSE06": 1.17}, {"member": "Y", "r²SCAN+rVV10": 1.69, "r²SCAN": 1.61, "PBEsol": 1.52, "LDA": 1.61}], "agreement": {"margin": 0.015, "all methods": {"on_each_member's_sign": {"agree": 6, "disagree": 0}, "on_each_pair's_order": {"agree": 12, "disagree": 1, "too_close_to_tell": 2}}, "r²SCAN against r²SCAN+rVV10": {"on_each_member's_sign": {"agree": 6, "disagree": 0}, "on_each_pair's_order": {"agree": 14, "disagree": 0, "too_close_to_tell": 1}, "mean_difference": -0.105, "mean_absolute_difference_as_percent_of_the_mean_size": 7.4, "mean_absolute_difference_in_changes_between_members_as_percent_of_their_mean_size": 13.9}, "PBEsol against r²SCAN+rVV10": {"on_each_member's_sign": {"agree": 6, "disagree": 0}, "on_each_pair's_order": {"agree": 12, "disagree": 1, "too_close_to_tell": 2}, "mean_difference": -0.153, "mean_absolute_difference_as_percent_of_the_mean_size": 10.8, "mean_absolute_difference_in_changes_between_members_as_percent_of_their_mean_size": 30.3}, "LDA against r²SCAN+rVV10": {"on_each_member's_sign": {"agree": 6, "disagree": 0}, "on_each_pair's_order": {"agree": 12, "disagree": 1, "too_close_to_tell": 2}, "mean_difference": -0.0533, "mean_absolute_difference_as_percent_of_the_mean_size": 3.7, "mean_absolute_difference_in_changes_between_members_as_percent_of_their_mean_size": 31.1}, "HSE06 against r²SCAN+rVV10": {"on_each_member's_sign": {"agree": 5, "disagree": 0}, "on_each_pair's_order": {"agree": 9, "disagree": 0, "too_close_to_tell": 1}, "mean_difference": -0.238, "mean_absolute_difference_as_percent_of_the_mean_size": 17.3, "mean_absolute_difference_in_changes_between_members_as_percent_of_their_mean_size": 23.9}}}, {"quantity": "the wurtzite phase's d33 with its plane clamped, in pm/V", "methods_and_checks": ["DFT, for one domain at 0 K, from structures that the learned potential PET-MAD proposed. Each functional has its own relaxations. Against measurements, the constants d of stress-free cells in r²SCAN+rVV10 had errors of +71 to +122% (2 values) in ZnO and its alloys."], "members": [{"member": "B", "r²SCAN+rVV10": 7.78, "r²SCAN": 7.13, "PBEsol": 7.18, "LDA": 7.09, "HSE06": 6.63}, {"member": "Al", "r²SCAN+rVV10": 6.6, "r²SCAN": 6.16, "PBEsol": 6.25, "LDA": 6.17, "HSE06": 5.52}, {"member": "Ga", "r²SCAN+rVV10": 6.85, "r²SCAN": 6.45, "PBEsol": 6.44, "LDA": 6.34, "HSE06": 5.82}, {"member": "In", "note": "Its own record lists a doubt. In PBEsol and LDA the wurtzite phase's gap is under 0.6 eV, where a functional's error in the gap can weigh heavily on the responses.", "r²SCAN+rVV10": 8.3, "r²SCAN": 7.57, "PBEsol": 7.25, "LDA": 7.2, "HSE06": 6.77}, {"member": "Sc", "r²SCAN+rVV10": 9.07, "r²SCAN": 8.19, "PBEsol": 7.74, "LDA": 7.77, "HSE06": 7.33}, {"member": "Y", "r²SCAN+rVV10": 10.54, "r²SCAN": 10.15, "PBEsol": 9.81, "LDA": 9.27}], "agreement": {"margin": 0.05, "all methods": {"on_each_member's_sign": {"agree": 6, "disagree": 0}, "on_each_pair's_order": {"agree": 15, "disagree": 0}}, "r²SCAN against r²SCAN+rVV10": {"on_each_member's_sign": {"agree": 6, "disagree": 0}, "on_each_pair's_order": {"agree": 15, "disagree": 0}, "mean_difference": -0.582, "mean_absolute_difference_as_percent_of_the_mean_size": 7.1, "mean_absolute_difference_in_changes_between_members_as_percent_of_their_mean_size": 13.6}, "PBEsol against r²SCAN+rVV10": {"on_each_member's_sign": {"agree": 6, "disagree": 0}, "on_each_pair's_order": {"agree": 15, "disagree": 0}, "mean_difference": -0.745, "mean_absolute_difference_as_percent_of_the_mean_size": 9.1, "mean_absolute_difference_in_changes_between_members_as_percent_of_their_mean_size": 25.9}, "LDA against r²SCAN+rVV10": {"on_each_member's_sign": {"agree": 6, "disagree": 0}, "on_each_pair's_order": {"agree": 15, "disagree": 0}, "mean_difference": -0.883, "mean_absolute_difference_as_percent_of_the_mean_size": 10.8, "mean_absolute_difference_in_changes_between_members_as_percent_of_their_mean_size": 26.2}, "HSE06 against r²SCAN+rVV10": {"on_each_member's_sign": {"agree": 5, "disagree": 0}, "on_each_pair's_order": {"agree": 10, "disagree": 0}, "mean_difference": -1.31, "mean_absolute_difference_as_percent_of_the_mean_size": 16.9, "mean_absolute_difference_in_changes_between_members_as_percent_of_their_mean_size": 29.3}}}, {"quantity": "the wurtzite phase's thickness coupling kt², in %", "methods_and_checks": ["DFT, for one domain at 0 K, from structures that the learned potential PET-MAD proposed. Each functional has its own relaxations. This quantity wasn't checked against measurements in ZnO."], "members": [{"member": "B", "r²SCAN+rVV10": 11.9, "r²SCAN": 10.2, "PBEsol": 9.4, "LDA": 10.5, "HSE06": 9.1}, {"member": "Al", "r²SCAN+rVV10": 9.0, "r²SCAN": 7.7, "PBEsol": 7.2, "LDA": 8.1, "HSE06": 6.3}, {"member": "Ga", "r²SCAN+rVV10": 9.5, "r²SCAN": 8.3, "PBEsol": 7.4, "LDA": 8.3, "HSE06": 7.0}, {"member": "In", "note": "Its own record lists a doubt. In PBEsol and LDA the wurtzite phase's gap is under 0.6 eV, where a functional's error in the gap can weigh heavily on the responses.", "r²SCAN+rVV10": 10.6, "r²SCAN": 8.9, "PBEsol": 7.3, "LDA": 8.2, "HSE06": 7.8}, {"member": "Sc", "r²SCAN+rVV10": 11.4, "r²SCAN": 9.6, "PBEsol": 8.1, "LDA": 9.2, "HSE06": 8.4}, {"member": "Y", "r²SCAN+rVV10": 14.4, "r²SCAN": 12.9, "PBEsol": 11.7, "LDA": 12.4}], "agreement": {"margin": 0.15, "all methods": {"on_each_member's_sign": {"agree": 6, "disagree": 0}, "on_each_pair's_order": {"agree": 13, "disagree": 0, "too_close_to_tell": 2}}, "r²SCAN against r²SCAN+rVV10": {"on_each_member's_sign": {"agree": 6, "disagree": 0}, "on_each_pair's_order": {"agree": 15, "disagree": 0}, "mean_difference": -1.53, "mean_absolute_difference_as_percent_of_the_mean_size": 13.8, "mean_absolute_difference_in_changes_between_members_as_percent_of_their_mean_size": 12.6}, "PBEsol against r²SCAN+rVV10": {"on_each_member's_sign": {"agree": 6, "disagree": 0}, "on_each_pair's_order": {"agree": 13, "disagree": 0, "too_close_to_tell": 2}, "mean_difference": -2.62, "mean_absolute_difference_as_percent_of_the_mean_size": 23.5, "mean_absolute_difference_in_changes_between_members_as_percent_of_their_mean_size": 32.3}, "LDA against r²SCAN+rVV10": {"on_each_member's_sign": {"agree": 6, "disagree": 0}, "on_each_pair's_order": {"agree": 13, "disagree": 0, "too_close_to_tell": 2}, "mean_difference": -1.68, "mean_absolute_difference_as_percent_of_the_mean_size": 15.1, "mean_absolute_difference_in_changes_between_members_as_percent_of_their_mean_size": 31.7}, "HSE06 against r²SCAN+rVV10": {"on_each_member's_sign": {"agree": 5, "disagree": 0}, "on_each_pair's_order": {"agree": 10, "disagree": 0}, "mean_difference": -2.76, "mean_absolute_difference_as_percent_of_the_mean_size": 26.3, "mean_absolute_difference_in_changes_between_members_as_percent_of_their_mean_size": 14.3}}}, {"quantity": "the wurtzite phase's C33, in GPa", "methods_and_checks": ["DFT, for one domain at 0 K, from structures that the learned potential PET-MAD proposed. Each functional has its own relaxations. Against measurements, the stiffness of stress-free cells in r²SCAN+rVV10 had errors of −19 to +14% (5 values) in ZnO and its alloys."], "members": [{"member": "B", "r²SCAN+rVV10": 190.0, "r²SCAN": 190.0, "PBEsol": 186.0, "LDA": 204.0, "HSE06": 188.0}, {"member": "Al", "r²SCAN+rVV10": 194.0, "r²SCAN": 192.0, "PBEsol": 188.0, "LDA": 206.0, "HSE06": 188.0}, {"member": "Ga", "r²SCAN+rVV10": 193.0, "r²SCAN": 191.0, "PBEsol": 188.0, "LDA": 206.0, "HSE06": 189.0}, {"member": "In", "note": "Its own record lists a doubt. In PBEsol and LDA the wurtzite phase's gap is under 0.6 eV, where a functional's error in the gap can weigh heavily on the responses.", "r²SCAN+rVV10": 168.0, "r²SCAN": 166.0, "PBEsol": 164.0, "LDA": 180.0, "HSE06": 166.0}, {"member": "Sc", "r²SCAN+rVV10": 154.0, "r²SCAN": 156.0, "PBEsol": 155.0, "LDA": 167.0, "HSE06": 159.0}, {"member": "Y", "r²SCAN+rVV10": 161.0, "r²SCAN": 158.0, "PBEsol": 155.0, "LDA": 173.0}], "agreement": {"margin": 1.5, "all methods": {"on_each_member's_sign": {"agree": 6, "disagree": 0}, "on_each_pair's_order": {"agree": 11, "disagree": 0, "too_close_to_tell": 4}}, "r²SCAN against r²SCAN+rVV10": {"on_each_member's_sign": {"agree": 6, "disagree": 0}, "on_each_pair's_order": {"agree": 13, "disagree": 0, "too_close_to_tell": 2}, "mean_difference": -1.17, "mean_absolute_difference_as_percent_of_the_mean_size": 1.0, "mean_absolute_difference_in_changes_between_members_as_percent_of_their_mean_size": 9.7}, "PBEsol against r²SCAN+rVV10": {"on_each_member's_sign": {"agree": 6, "disagree": 0}, "on_each_pair's_order": {"agree": 13, "disagree": 0, "too_close_to_tell": 2}, "mean_difference": -4.0, "mean_absolute_difference_as_percent_of_the_mean_size": 2.5, "mean_absolute_difference_in_changes_between_members_as_percent_of_their_mean_size": 13.2}, "LDA against r²SCAN+rVV10": {"on_each_member's_sign": {"agree": 6, "disagree": 0}, "on_each_pair's_order": {"agree": 14, "disagree": 0, "too_close_to_tell": 1}, "mean_difference": 12.7, "mean_absolute_difference_as_percent_of_the_mean_size": 7.2, "mean_absolute_difference_in_changes_between_members_as_percent_of_their_mean_size": 4.4}, "HSE06 against r²SCAN+rVV10": {"on_each_member's_sign": {"agree": 5, "disagree": 0}, "on_each_pair's_order": {"agree": 7, "disagree": 0, "too_close_to_tell": 3}, "mean_difference": -1.8, "mean_absolute_difference_as_percent_of_the_mean_size": 2.1, "mean_absolute_difference_in_changes_between_members_as_percent_of_their_mean_size": 22.9}}}]}